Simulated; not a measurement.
{"formula": "La3Cu", "space_group": "Cmcm", "property": "surface energy and work function", "of": {"face": "(0 2 1)", "termination": "La, with LaCu at 1.01 Å beneath it as cut"}, "method": {"name": "r²SCAN on a slab", "program": "dft", "known_error": "In our r²SCAN tests, work functions were 0.2 eV too low on average and up to 0.7 (37 faces of 16 crystals), and five elements' mean surface energies within 21% of measurement; compounds' are untested."}, "notes": ["The surface stress is rough: in our test on one face of a metal, it went from 0.8 to 1.9 N/m with the mesh and the thickness.", "The cut breaks 15.3 La–La (3.53 to 3.73 Å) and 13.1 La–Cu (3.09 to 3.55 Å) bonds per nm², for the two new faces together.", "The slab is bare and stoichiometric. A learned potential (PET-OMat) chose its cut and starting positions, from which r²SCAN relaxed it. A reconstruction may have been missed, and no other thickness was tried."], "values": {"surface_energy_J_per_m2": 0.9, "work_function_eV": 3.02, "tensile_surface_stress_averaged_over_directions_N_per_m": 0.8, "outer_atoms_move_out_from_slab_middle_A": {"La": -0.38}}, "structure": {"cell": {"a": 3.829, "b": 12.473, "c": 10.236}, "sites": [["La", "4c", 0, 0.0761, 0.25], ["La", "8f", 0, 0.3656, 0.0542], ["Cu", "4c", 0, 0.7702, 0.25]], "relaxed_in": "r²SCAN", "starting_structure": "a calculated one from the Alexandria database", "slab": {"atoms": 24, "thickness_A": 16.0, "surface_cell": {"a": 3.83, "b": 12.14, "gamma": 80.9}}}, "ground_state": {"method": "r²SCAN", "program": "dft", "energy_above_hull_meV_per_atom": 17, "magnetic_order": "none"}, "notes_on_the_results": {"notes": ["Another cut of this face gives 0.87 J/m²."]}, "run_times": {"this_property": ["The learned potential PET-OMat, first guess at the structure, which DFT may not use (8 atoms): 7 s on 4 vCPUs (AMD EPYC).", "The learned potential PET-OMat, screening and relaxations of candidate slabs, 3 runs (at most 112 atoms): from 41 s (1 face) to 2.7 min (14 faces) on 16 vCPUs (AMD EPYC), summing to 4.6 min.", "r²SCAN relaxation in a fixed cell, 4 runs (cell with vacuum): from 36 s (24 atoms, 40 k-points, 5 steps) to 1.7 min (24 atoms, 30 k-points, 6 steps) on 16 vCPUs, summing to 4.0 min.", "r²SCAN single point, 7 runs: from 16 s (8 atoms, 945 k-points) to 1.9 min (24 atoms, 75 k-points, cell with vacuum) on 16 vCPUs, summing to 5.2 min.", "Together these used 3.7 vCPU-hours.", "These runs were for 4 cuts of its faces together."]}}